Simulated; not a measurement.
{"formula": "Li2SeO4·H2O", "space_group": "P2_1", "property": "electronic permittivity and Born charges", "method": {"name": "HSE06 perturbation theory, with the ions held, on the structure from r²SCAN", "program": "dft", "known_error": "In our tests of HSE06 on 19 crystals without moments, the electronic permittivity was typically 2% from the measured one, and at worst 35% too low, but no tested crystal was molecular or hydrogen-bonded."}, "notes": ["The indices and the reflectance, at normal incidence, hold well below the gap and above the vibrations, and the polarisability is by Clausius and Mossotti's relation. A single permittivity is a mean over directions, and the single index and the reflectance follow from the mean electronic permittivity. The principal indices are listed lowest first, and the birefringence is their spread.", "Tensors have x along a and y in the plane of a and b, and a Born tensor is that of the atom at its site's listed position, with a row for each direction of the field. An element's sites are numbered in the structure's order.", "The structure's stability wasn't tested in HSE06.", "The remaining notes are on the crystal's structure and ground state.", "The gap in r²SCAN is typically 20 to 30% too narrow, by our tests."], "structure": {"cell": {"a": 5.588, "b": 4.98, "c": 8.411, "beta": 107.28}, "sites": [["Li", "2a", 0.0607, 0, 0.3975], ["Li", "2a", 0.1843, 0.5114, 0.003], ["H", "2a", 0.4574, 0.8762, 0.3215], ["H", "2a", 0.5086, 0.115, 0.4509], ["Se", "2a", 0.2175, 0.012, 0.7924], ["O", "2a", 0.0542, 0.1336, 0.6107], ["O", "2a", 0.109, 0.1399, 0.9379], ["O", "2a", 0.1795, 0.6835, 0.7894], ["O", "2a", 0.4085, 0.9549, 0.4133], ["O", "2a", 0.4884, 0.5957, 0.1738]], "relaxed_in": "r²SCAN", "starting_structure": "a measured one from the Crystallography Open Database"}, "values": {"electronic_permittivity": 2.29, "refractive_index": 1.51, "principal_refractive_indices": [1.494, 1.513, 1.531], "birefringence": 0.036, "reflectance_below_the_gap": 0.042, "electronic_polarisability_Å3_per_formula_unit": 8.01, "electronic_permittivity_tensor": [[2.25, 0, -0.03], [0, 2.34, 0], [-0.03, 0, 2.27]], "born_charges_e": [{"site": "Li1", "mean": 1.06, "tensor": [[0.97, 0.02, 0.09], [-0.07, 1.08, -0.14], [0.03, 0.17, 1.12]]}, {"site": "Li2", "mean": 1.09, "tensor": [[1.17, -0.04, 0.09], [0.08, 1.06, -0.12], [-0.07, 0.16, 1.05]]}, {"site": "H1", "mean": 0.55, "tensor": [[0.46, -0.27, -0.21], [-0.16, 0.63, 0.24], [-0.11, 0.21, 0.57]]}, {"site": "H2", "mean": 0.5, "tensor": [[0.34, 0, 0], [0.05, 0.67, 0.17], [0.04, 0.19, 0.48]]}, {"site": "Se", "mean": 3.19, "tensor": [[3.08, 0.03, 0], [0.12, 3.3, 0.04], [-0.02, -0.03, 3.18]]}, {"site": "O1", "mean": -1.35, "tensor": [[-0.99, 0.14, -0.18], [0.11, -1.25, 0.22], [-0.17, 0.25, -1.8]]}, {"site": "O2", "mean": -1.37, "tensor": [[-1.44, 0.13, 0.37], [0.12, -1.3, -0.24], [0.47, -0.27, -1.37]]}, {"site": "O3", "mean": -1.35, "tensor": [[-0.96, -0.14, -0.04], [-0.25, -1.95, -0.03], [0.01, 0.01, -1.14]]}, {"site": "O4", "mean": -0.99, "tensor": [[-0.88, 0.17, 0.09], [0.11, -1.13, -0.1], [0.01, -0.14, -0.96]]}, {"site": "O5", "mean": -1.33, "tensor": [[-1.75, 0.26, -0.21], [0.24, -1.1, -0.03], [-0.19, -0.11, -1.13]]}]}, "ground_state": {"method": "r²SCAN", "program": "dft", "energy_above_hull_meV_per_atom": 2, "magnetic_order": "none"}, "run_times": {"this_property": ["HSE06 single point (20 atoms, 12 k-points): 12 s on 16 vCPUs (AMD EPYC).", "HSE06 DFPT permittivity and Born charges with their ground state (20 atoms, 12 k-points, further k-points of its own for the field's response): 40 s on 16 vCPUs (AMD EPYC).", "Together these used 14 vCPU-minutes."]}}